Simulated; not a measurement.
{"formula": "PtTi2Te6", "space_group": "P-31m", "property": "plasma frequency and Fermi velocity", "method": {"name": "r²SCAN+rVV10", "program": "The DFT code and BoltzTraP2 26.3.1", "known_error": "In our tests on 28 metals, its plasma frequencies missed the measured ones by 13% in the median and were mostly too high, most of all in the magnets Fe and FeSn, at 1.7 and 2.6 times the measured."}, "notes": ["BoltzTraP2 interpolated the bands from 288 irreducible k-points. The sums over the Fermi surface are at 300 K, without spin–orbit coupling. The plasma frequency is Drude's, unscreened. All electrons are taken to have one mean free path λ, which isn't calculated. Correlations that make electrons heavier are left out."], "values": {"plasma_frequency_eV": 1.55, "rms_fermi_velocity_1e5_m_per_s": 2.36, "resistivity_times_mean_free_path_1e-16_ohm_m2": 66.2, "lowest_plasma_frequency_eV": 0.28, "highest_plasma_frequency_eV": 1.89, "resistivity_times_mean_free_path_along_best_axis_1e-16_ohm_m2": 45.6, "resistivity_times_mean_free_path_along_worst_axis_1e-16_ohm_m2": 684}, "structure": {"cell": {"a": 6.568, "c": 6.782}, "sites": [["Pt", "1a", 0, 0, 0], ["Ti", "2c", "1/3", "2/3", 0], ["Te", "6k", 0.3281, 0, 0.2452]], "relaxed_in": "r²SCAN+rVV10", "starting_structure": "a calculated one from the Alexandria database"}, "ground_state": {"method": "r²SCAN+rVV10", "program": "dft", "energy_above_hull_meV_per_atom": 78, "magnetic_order": "none"}, "notes_on_the_results": {"notes": ["The plasma frequency is 1.89 eV in the ab plane and 0.28 along c, with a root mean square of 1.55. On their own k-mesh, these sums have 0.47 states per eV and atom at the Fermi level.", "The resistivity times λ is 45.6 × 10⁻¹⁶ Ω m² in the ab plane and 684 along c, with a harmonic mean of 66.2."]}, "run_times": {"this_property": ["r²SCAN+rVV10 single point with band energies, 5 runs (9 atoms, 6×6×6 k-mesh): from 7 s (bands at 44 k-points) to 22 s (bands at 320 k-points) on 16 vCPUs (AMD EPYC), summing to 69 s.", "BoltzTraP2, band interpolation and Boltzmann transport, 3 runs (9 atoms, 6 bands): from 3 s (44 irreducible k-points) to 6 s (288 irreducible k-points) on 4 vCPUs (Intel Xeon), summing to 12 s.", "Together these used 19 vCPU-minutes."]}}